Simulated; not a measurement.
{"formula": "C7H9N3O", "space_group": "P2_1/c", "property": "orbital make-up of the electronic states", "method": {"name": "r²SCAN+rVV10, with Löwdin's projections of the states", "program": "our DFT code", "known_error": "In our tests on 61 crystals, our DFT code and VASP agreed within 0.05 eV on a centre and 1 point on a share nine times in ten, but another choice of orbitals often changes a share by 10 to 60% of itself, and typically moves a centre by 0.1 eV, or by 0.3 for an early metal's d and 0.7 for a metal's p."}, "notes": ["Our DFT code projects the states on free atoms' orbitals, made orthogonal by Löwdin's method, and our own script averages over energy, so counts and shares are approximate.", "A shell's centre is the mean energy of the middle 80% of its filled states, over all its element's atoms, and its marks are the means around their 10% and 90% points. Its count includes its share of the bonds, so a formally empty shell has one too.", "Energies are from the valence-band top, and states are counted down to −12 eV. A shell may have gaps between its marks, so its centre is a mean and needn't be a level. Weight in a distant band can pull a mark far out, and the centre too.", "The shares of the highest filled and the lowest empty state are means over any states that are degenerate with them. Those within 0.3 eV can differ, since a flatter band nearby can outweigh that state.", "The rest of the states lies in shells that aren't named, such as most elements' outer s, or in no orbital, as between the atoms.", "The remaining notes are on the crystal's structure and ground state.", "In a crystal of molecules, the gap in r²SCAN+rVV10 was typically 35 to 45% narrower than by G₀W₀ in our tests."], "caution": "Some of these results are doubtful; see the notes after them.", "values": {"filled_shells": {"C 2p": {"electrons_per_atom": 2.7, "centre_eV": -4.84, "lower_mark_eV": -9.5, "upper_mark_eV": -0.9}, "H 1s": {"electrons_per_atom": 0.6, "centre_eV": -6.64, "lower_mark_eV": -10.4, "upper_mark_eV": -3.2}, "O 2p": {"electrons_per_atom": 4.7, "centre_eV": -3.6, "lower_mark_eV": -7.5, "upper_mark_eV": -1.6}, "N 2p": {"electrons_per_atom": 3.8, "centre_eV": -5.86, "lower_mark_eV": -10.5, "upper_mark_eV": -1.2}}, "shares_within_0.3_eV_of_the_valence_band_top_percent": {"C 2p": 61, "N 2p": 31, "H 1s": 2, "O 2p": 2, "the rest": 3}, "shares_within_0.3_eV_of_the_conduction_band_bottom_percent": {"C 2p": 89, "H 1s": 2, "N 2p": 1, "the rest": 9}, "shares_of_the_highest_filled_state_percent": {"C 2p": 62, "N 2p": 30, "O 2p": 3, "H 1s": 2, "the rest": 2}, "shares_of_the_lowest_empty_state_percent": {"C 2p": 87, "H 1s": 3, "N 2p": 1, "the rest": 10}}, "structure": {"cell": {"a": 15.521, "b": 5.023, "c": 9.279, "beta": 88.91}, "sites": [["C", "4e", 0.0758, 0.0274, 0.3095], ["C", "4e", 0.1026, 0.6484, 0.9154], ["C", "4e", 0.1369, 0.1798, 0.2349], ["C", "4e", 0.1894, 0.6727, 0.9478], ["C", "4e", 0.2237, 0.1572, 0.2657], ["C", "4e", 0.2502, 0.5194, 0.8726], ["C", "4e", 0.4136, 0.7297, 0.5864], ["H", "4e", 0.0081, 0.0458, 0.2846], ["H", "4e", 0.0558, 0.7691, 0.9743], ["H", "4e", 0.1175, 0.1841, 0.6508], ["H", "4e", 0.2094, 0.6896, 0.5305], ["H", "4e", 0.2711, 0.2747, 0.2061], ["H", "4e", 0.3576, 0.5568, 0.4141], ["H", "4e", 0.3761, 0.49, 0.8129], ["H", "4e", 0.4175, 0.1377, 0.601], ["H", "4e", 0.4734, 0.5344, 0.2313], ["O", "4e", 0.4384, 0.5104, 0.6353], ["N", "4e", 0.339, 0.5325, 0.9022], ["N", "4e", 0.3663, 0.7327, 0.4654], ["N", "4e", 0.4294, 0.5376, 0.1512]], "relaxed_in": "r²SCAN+rVV10", "starting_structure": "a measured one from the Crystallography Open Database"}, "ground_state": {"method": "r²SCAN+rVV10", "program": "our DFT code", "energy_above_hull_meV_per_atom": 178, "magnetic_order": "none"}, "notes_on_the_results": {"notes": ["What a shell has below the lowest energy that is counted, as in the 2s bands of N, O and F, is left out, so its count can be short. That limit may run through a band here, so the marks and centres of H 1s and N 2p may depend on it.", "The remaining notes are on the crystal's structure and ground state.", "Its volume ends 7% smaller than in the measured structure from which it began. The calculation leaves out thermal and zero-point expansion."]}, "run_times": {"this_property": ["Our DFT code, r²SCAN+rVV10 single point with density of states (80 atoms, 45 k-points, 264-point k-mesh for the density of states): 3.1 min on 16 vCPUs (Intel Xeon)."]}}